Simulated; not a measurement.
{"material": "P-6m2 WN(10-12) on P6₃/mmc CrSb(10-10)", "family": "joints between two conductors", "design": {"substrate": "CrSb", "film": "WN", "fit": 1}, "method": "One abrupt interface between two stoichiometric slabs in vacuum, at 0 K, with the film strained to the substrate. Indices are on the axes of each space group's standard setting. Each crystal was relaxed beforehand in r²SCAN+rVV10 in VASP. The learned potential PET-MAD ranked its faces and endings, and with D3 chose the arrangement, and but for magnetic metals and some other magnets set the film's thinning and inner displacements and each slab's far face, which DFT holds as they are. r²SCAN+rVV10 in our DFT code (PAW, 480 eV, dipole correction) relaxed up to 6 Å on each side of the interface, and the same atoms of each slab alone, for up to three pairs of endings. The values are those of the pair with the highest work of separation less the cost of its two cuts, which is the potential's less what the bare slabs gain in DFT.", "check_against_measurements": {"summary": "The works were compared with published values for 30 pairs. The 6 pairs of solid elements, whose values rest on estimated surface energies, were 0.27 J/m² off (root mean square), but the 24 of a metal on a carbide, nitride or boride, mostly measured as liquid drops and then raised by 28% (the median by which the solid metals' calculated surface energies exceed their liquids' measured surface tensions), were 1.3 J/m² too high on average, and their differences hardly beat predicting none (1.15 against 1.26 J/m²). The work functions of 41 faces, nearly all of elements, were 0.31 eV off, and 0.11 eV too low on average. Works between other compounds, and the distance, are unchecked. About a fifth of the library was added after this comparison: most of its magnets, ordered alloys and semimetals, every crystal of over 24 atoms, and those with Pr, Nd or a noble gas.", "properties": {"work of separation": {"bar": "missed, with an error in a change of 1.18 J/m², against a bar of 0.45 and 1.44 for predicting no change", "least_change_taken_as_resolved": "1.45 J/m²"}, "contact potential": {"bar": "missed, with an error in a change of 0.41 eV, against a bar of 0.30 and 0.82 for predicting no change", "least_change_taken_as_resolved": "0.45 eV"}}}, "warnings": ["r²SCAN often makes a magnetic metal's moments too large, as it may CrSb's.", "Nothing tests how far the two crystals would react in time, or whether this interface could be grown. Other faces, endings or oxygen contents can give very different values."], "caution": "Some of these results are doubtful; see the notes after them.", "substrate": {"formula": "CrSb", "space_group": "P6_3/mmc", "lattice_lengths_A": [4.161, 4.161, 5.501], "face": "(10-10)", "cells_in_the_ending": 1, "outer_planes_before_relaxing": "Sb, Cr₂ at 1.2 Å, Sb at 2.4 Å", "on_the_relaxed_bare_face": "each element's outermost atom lies at a depth of 0.0 Å for Sb and 1.1 Å for Cr", "space_group_note": "The group is that without the spins. The cell was relaxed in a magnetic order of lower symmetry.", "bare_work_function_eV": 5.01}, "film": {"formula": "WN", "space_group": "P-6m2", "lattice_lengths_A": [2.845, 2.845, 2.888], "face": "(10-12)", "cells_in_the_ending": 1, "outer_planes_before_relaxing": "W, N at 0.8 Å, W at 1.2 Å, N at 2.1 Å", "on_the_relaxed_bare_face": "each element's outermost atom lies at a depth of 0.0 Å for W and 0.7 Å for N", "note": "The lattice lengths are the unstrained crystal's, and the bare levels the strained film's.", "bare_work_function_eV": 4.52}, "fit": "3 cells of WN(10-12) on 2 of CrSb(10-10), with [10-1-1] along [0001], in 45.8 Å² and 92 atoms; the film is strained by −2.5% and −3.7% in the plane and +3.5% along its normal", "values": {"work_of_separation_J_per_m2": 3.16, "shortest_distance_across_A": 2.68, "contact_potential_eV": -0.49}, "standard_errors": {}, "definitions": {"work_of_separation_J_per_m2": "The energy to part the interface into two relaxed slabs, with the film still strained.", "shortest_distance_across_A": "The shortest distance between an atom of the substrate and one of the film.", "contact_potential_eV": "The film's work function less the substrate's, on the bare faces that join."}, "search": ["the learned potential PET-MAD, with D3's dispersion, relaxed 32 placings, and has a work of separation of 3.82 J/m² for this one", "CrSb ends, before relaxing and in one cell of its face, in Sb, Cr₂ at 1.2 Å, Sb at 2.4 Å", "WN ends, before relaxing and in one cell of its face, in W, N at 0.8 Å, W at 1.2 Å, N at 2.1 Å", "the potential has no spin, and was given V in place of Cr", "in the search, magnetic CrSb kept its bulk's structure throughout"], "other_endings": [], "bonding": "shortest distance across 2.68 Å (W–Cr, the film's atom first); contacts within 1.17 times their covalent radii and 0.7 Å of both atoms' shortest: W–Cr 17.5 per nm² at 2.68–3.31 Å, W–Sb 17.5 per nm² at 2.71–3.06 Å", "magnetism": ["bulk CrSb is antiferromagnetic, with 3.4 µB on Cr, which came lowest from 6 collinear starts in VASP's r²SCAN before it was relaxed, by 107 meV for each magnetic atom; longer and non-collinear orders weren't tried, and the real crystal's may differ", "in our DFT code's spheres, which differ from VASP's, its magnetic atoms nearest the interface have 2.8 to 3.3 µB on Cr, against 3.4 µB on Cr at the bare face; inside the slab they have 3.2 µB on Cr", "CrSb's cells are counted as magnetic ones, and its slab's moments needn't cancel", "with spins started as in the bulk, the joined cell has −1.2 µB, and its parts 0.0"], "moments_of_the_structures_atoms_bohr_magnetons": [0.01, 3.42, -3.42, 0.0, -0.0, 3.21, -3.2, -0.0, -0.0, 3.21, -3.2, 0.01, 0.01, 2.81, -3.28, 0.01, 0.01, 3.42, -3.41, 0.0, 0.0, 3.21, -3.2, 0.0, -0.0, 3.26, -3.17, 0.01, -0.0, 2.81, -3.28, -0.0, 0.0, -0.0, 0.0, 0.0, -0.0, 0.0, -0.0, -0.0, -0.0, 0.0, -0.0, -0.0, -0.0, -0.0, -0.0, -0.0, -0.01, -0.02, -0.01, -0.16, -0.0, 0.0, 0.0, 0.0, -0.0, 0.0, 0.0, -0.0, 0.0, 0.01, 0.0, -0.0, -0.0, 0.01, 0.0, -0.0, -0.0, -0.0, 0.01, -0.16, 0.0, 0.0, 0.0, 0.0, -0.0, 0.0, 0.0, 0.0, -0.0, 0.01, 0.0, 0.01, -0.0, 0.01, 0.0, 0.0, -0.01, -0.0, 0.01, 0.23], "structure": {"cell_A": [[0.0, 5.501, 0.0], [-8.322, 0.0, 0.0], [0.0, 0.0, 40.32]], "symbols": "Sb Cr Cr Sb Sb Cr Cr Sb Sb Cr Cr Sb Sb Cr Cr Sb Sb Cr Cr Sb Sb Cr Cr Sb Sb Cr Cr Sb Sb Cr Cr Sb N W N W N W N W N W N W N W N W N W N W N W N W N W N W N W N W N W N W N W N W N W N W N W N W N W N W N W N W N W N W", "substrate_atoms": 32, "positions_from_the_learned_potential_A": [[-4.16, 1.38, 6.89], [-2.08, 0.0, 8.1], [-2.08, 2.75, 8.1], [-0.0, 4.13, 9.3], [-2.08, 1.38, 10.5], [-0.0, 0.0, 11.7], [-0.0, 2.75, 11.7], [-2.08, 4.13, 12.9], [-4.16, 1.38, 14.1], [-2.08, 0.0, 15.3], [-2.08, 2.75, 15.3], [-0.0, 4.13, 16.5], [-2.08, 1.38, 17.7], [-4.16, 0.0, 18.91], [-4.16, 2.75, 18.91], [-2.08, 4.13, 20.11], [-8.32, 1.38, 6.89], [-6.24, 0.0, 8.1], [-6.24, 2.75, 8.1], [-4.16, 4.13, 9.3], [-6.24, 1.38, 10.5], [-4.16, 0.0, 11.7], [-4.16, 2.75, 11.7], [-6.24, 4.13, 12.9], [-8.32, 1.38, 14.1], [-6.24, 0.0, 15.3], [-6.24, 2.75, 15.3], [-4.16, 4.13, 16.5], [-6.24, 1.38, 17.7], [0.0, 0.0, 18.91], [0.0, 2.75, 18.91], [-6.24, 4.13, 20.11], [-3.46, 5.49, 33.43], [-2.07, 4.34, 32.69], [-2.07, 2.33, 32.23], [-0.69, 0.97, 31.59], [-3.46, 4.38, 31.03], [-2.07, 3.0, 30.22], [-2.07, 0.95, 29.89], [-0.69, 5.1, 28.98], [-3.46, 3.02, 28.56], [-2.07, 1.65, 27.68], [-2.07, 5.07, 27.27], [-0.67, 3.73, 26.41], [-3.47, 1.66, 25.99], [-2.07, 0.32, 25.16], [-2.07, 3.73, 24.77], [-0.67, 2.4, 23.84], [-3.47, 0.34, 23.49], [-2.06, 4.5, 22.69], [-2.07, 2.43, 22.31], [-0.61, 1.08, 21.23], [-6.23, 5.49, 33.43], [-4.84, 4.34, 32.69], [-4.85, 2.33, 32.23], [-3.46, 0.97, 31.59], [-6.23, 4.38, 31.03], [-4.85, 3.0, 30.22], [-4.85, 0.95, 29.89], [-3.46, 5.1, 28.98], [-6.23, 3.02, 28.56], [-4.85, 1.65, 27.68], [-4.85, 5.07, 27.27], [-3.47, 3.73, 26.41], [-6.23, 1.65, 25.99], [-4.85, 0.29, 25.11], [-4.85, 3.73, 24.74], [-3.46, 2.4, 23.84], [-6.22, 0.3, 23.49], [-4.83, 4.59, 22.42], [-4.81, 2.49, 22.2], [-3.52, 1.09, 21.23], [-0.69, 5.49, 33.43], [-7.62, 4.34, 32.69], [-7.62, 2.33, 32.23], [-6.23, 0.97, 31.59], [-0.68, 4.38, 31.03], [-7.62, 3.0, 30.22], [-7.62, 0.95, 29.89], [-6.23, 5.1, 28.98], [-0.69, 3.02, 28.56], [-7.62, 1.65, 27.68], [-7.62, 5.07, 27.27], [-6.23, 3.72, 26.39], [-0.67, 1.66, 25.98], [-7.6, 0.29, 25.11], [-7.6, 3.73, 24.73], [-6.22, 2.37, 23.77], [-0.66, 0.34, 23.49], [-7.62, 4.58, 22.44], [-7.64, 2.49, 22.21], [-6.23, 1.37, 20.89]], "relaxed_positions_A": [[-4.16, 1.38, 6.89], [-2.08, 0.0, 8.1], [-2.08, 2.75, 8.1], [0.0, 4.13, 9.3], [-2.08, 1.38, 10.5], [0.0, 0.0, 11.7], [0.0, 2.75, 11.7], [-2.08, 4.13, 12.9], [-4.16, 1.38, 14.1], [-2.08, -0.0, 15.3], [-2.08, 2.75, 15.3], [0.0, 4.13, 16.52], [-2.08, 1.38, 17.69], [-4.21, 0.07, 18.86], [-4.18, 2.72, 18.94], [-2.08, 4.22, 19.88], [-8.32, 1.38, 6.89], [-6.24, 0.0, 8.1], [-6.24, 2.75, 8.1], [-4.16, 4.13, 9.3], [-6.24, 1.38, 10.5], [-4.16, 0.0, 11.7], [-4.16, 2.75, 11.7], [-6.24, 4.13, 12.9], [-8.32, 1.38, 14.1], [-6.24, 0.01, 15.29], [-6.24, 2.77, 15.3], [-4.16, 4.13, 16.52], [-6.24, 1.4, 17.68], [0.05, 0.07, 18.87], [0.02, 2.72, 18.94], [-6.24, 4.31, 20.13], [-3.47, 5.01, 33.51], [-2.08, 3.86, 32.77], [-2.09, 1.84, 32.32], [-0.7, 0.49, 31.67], [-3.47, 3.9, 31.12], [-2.08, 2.52, 30.3], [-2.09, 0.47, 29.97], [-0.7, 4.62, 29.07], [-3.47, 2.53, 28.65], [-2.08, 1.17, 27.77], [-2.08, 4.59, 27.36], [-0.69, 3.22, 26.51], [-3.47, 1.15, 25.99], [-2.08, -0.21, 25.18], [-2.08, 3.24, 24.82], [-0.7, 1.91, 23.91], [-3.46, -0.19, 23.48], [-2.08, 3.97, 22.57], [-2.08, 1.9, 22.31], [-0.58, 0.62, 21.42], [-6.25, 5.01, 33.51], [-4.86, 3.86, 32.77], [-4.86, 1.84, 32.32], [-3.47, 0.49, 31.67], [-6.24, 3.9, 31.12], [-4.86, 2.52, 30.3], [-4.86, 0.47, 29.97], [-3.47, 4.62, 29.07], [-6.25, 2.53, 28.65], [-4.86, 1.17, 27.77], [-4.86, 4.59, 27.36], [-3.48, 3.22, 26.5], [-6.24, 1.15, 26.06], [-4.86, -0.22, 25.19], [-4.86, 3.24, 24.79], [-3.47, 1.91, 23.91], [-6.24, -0.19, 23.6], [-4.85, 4.0, 22.64], [-4.9, 1.96, 22.35], [-3.59, 0.62, 21.42], [-0.7, 5.01, 33.51], [-7.63, 3.86, 32.77], [-7.63, 1.84, 32.32], [-6.25, 0.49, 31.67], [-0.7, 3.9, 31.12], [-7.63, 2.52, 30.3], [-7.63, 0.47, 29.97], [-6.25, 4.62, 29.07], [-0.7, 2.53, 28.65], [-7.63, 1.17, 27.77], [-7.63, 4.59, 27.36], [-6.25, 3.24, 26.48], [-0.7, 1.15, 25.99], [-7.63, -0.22, 25.19], [-7.63, 3.24, 24.79], [-6.24, 1.85, 23.94], [-0.7, -0.19, 23.48], [-7.64, 4.0, 22.64], [-7.59, 1.96, 22.35], [-6.24, 1.58, 20.73]], "largest_force_eV_per_A": 0.059}, "notes_on_the_results": {"warnings": ["The joined cell has rearranged, moving an atom of W in WN by 1.3 Å, and another search could end elsewhere."]}, "run_times": ["structure search with the learned potential PET-MAD and D3 (92 atoms): 131 s on 16 vCPUs (Intel Xeon).", "r²SCAN+rVV10 relaxation of a slab in our DFT code, 4 runs (32 to 92 atoms): 44 to 1,860 s each on 16 vCPUs (AMD EPYC).", "r²SCAN+rVV10 single point of a slab in our DFT code, 3 runs (32 to 92 atoms): 37 to 271 s each on 16 vCPUs (AMD EPYC)."]}